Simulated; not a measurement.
{"formula": "BaLaAgSe2S", "space_group": "Cmcm", "property": "point defect", "of": {"defect": "La vacancy"}, "method": {"name": "HSE06 supercell at one k-point, with the atoms held where r²SCAN+rVV10 left them after a search in PBEsol, and corrected for its size", "program": "VASP 6.6.1, with our DFT code for the band gap and the permittivities, and pydefect 0.10.1 for the correction", "known_error": "This sort of defect wasn't checked systematically, but donors' levels deeper than 0.1 eV were 0.3 eV from measured ones on average, and anion vacancies' 0.5 eV; it binds localised holes less deeply than our study in r²SCAN, by up to 2 eV in the widest gaps."}, "notes": ["Charges from +3 to −3 were calculated, in a supercell of 48 atoms whose images lie 9.6 Å apart. There, at one mean-value k-point, away from Γ, VASP relaxed 35 defect structures with PBEsol, and then, with r²SCAN+rVV10, the best at each charge that the defect held. A relaxation stops, often at its first step in the second functional, once it is predicted to gain under 4 meV more in the first or 8 meV in the second, and that gain is counted. One that runs out of steps may have up to 50 meV left. The size correction (after Kumagai and Oba) uses a static permittivity of 12.4 to 15.5 by axis.", "The remaining notes are on the crystal's structure and ground state.", "r²SCAN+rVV10 puts Cu's and Ag's filled d levels too high, so such a compound's gap is typically 0.6 to 1.1 eV too narrow, and can close."], "caution": "Some of these results are doubtful; see the notes after them.", "structure": {"cell": {"a": 4.343, "b": 14.02, "c": 10.804}, "sites": [["Ag", "4c", 0, 0.4732, 0.25], ["Ba", "4c", 0, 0.7399, 0.25], ["La", "4a", 0, 0, 0], ["Se", "8f", 0, 0.3567, 0.0588], ["S", "4c", 0, 0.0755, 0.25]], "relaxed_in": "r²SCAN+rVV10", "starting_structure": "a calculated one from the Open Quantum Materials Database"}, "values": {"host_band_gap_eV": 2.31, "stable_charges": [3, 1, -1, -3], "further_charges_may_be_stable": true, "transition_levels": [{"charges": "+3/+1", "above_valence_band_eV": 0.27, "below_conduction_band_eV": 2.04}, {"charges": "+1/-1", "above_valence_band_eV": 0.43, "below_conduction_band_eV": 1.88}, {"charges": "-1/-3", "above_valence_band_eV": 1.29, "below_conduction_band_eV": 1.02}]}, "ground_state": {"method": "r²SCAN+rVV10", "program": "our DFT code", "energy_above_hull_meV_per_atom": 0, "magnetic_order": "none"}, "notes_on_the_results": {"notes": ["VASP then ran HSE06 on eight of the defect's structures and on the perfect cell, with the atoms held. Those are the states that were stable in r²SCAN or might become so, and the hybrid hasn't tested any other charge. The valence-band top is the perfect cell's highest level, moved by r²SCAN's step from its k-point to the true top, and the gap of 2.3 eV is HSE06's by our DFT code.", "A hybrid can put a charge's structures and spins in another order than r²SCAN+rVV10 does, and tends to favour bonds between anions. So any other one that r²SCAN+rVV10 had relaxed was to be repeated too, if by r²SCAN+rVV10's differences of energy it would come within 0.2 eV of being stable in HSE06, or within 0.8 eV where it has more such bonds than r²SCAN+rVV10's choice. That added three runs, at a charge of +1 and 0. For the charge of +1, a state with one fewer such bond lies 0.04 eV below the first one that HSE06 ran, and takes its place. r²SCAN+rVV10 had put it about as low as its own choice.", "As the Fermi level rises through the gap, the defect's charge goes from +3 to +1, then −1, then −3. (+3/+1) lies 0.27 eV above the valence-band top and 2.04 eV below the conduction-band bottom. It takes more than one electron at once, but there the charge +2 lies 0.07 eV higher, so near that a negative U isn't shown. (+1/−1) lies 0.43 eV above the valence-band top and 1.88 eV below the conduction-band bottom. It takes more than one electron at once (negative U), and there the charge 0 lies 0.23 eV higher. (−1/−3) lies 1.29 eV above the valence-band top and 1.02 eV below the conduction-band bottom. It takes more than one electron at once (negative U), and there the charge −2 lies 0.12 eV higher.", "At a charge of −3, its 2 nearest S (at first 2.90 Å away) move about 0.1 Å outwards, its 4 nearest Se (at first 3.03 Å away) move about 0.15 Å outwards, and its 4 nearest Ag (at first 3.49 Å away) move about 0.1 Å inwards. At a charge of −1, its 2 nearest S (at first 2.90 Å away) move about 0.05 Å inwards, its 4 nearest Se (at first 3.03 Å away) move by 0.1 to 0.6 Å outwards, and its 4 nearest Ag (at first 3.49 Å away) move about 0.05 Å inwards, and two Se have formed a bond of 2.42 Å. At a charge of +1, one Se atom nearby moves 2.3 Å towards the site, and then has 1 S at 2.39 Å and 1 Ag at 2.63 Å, and 4 atoms have between them formed 1 S–Se bond of 2.39 Å and 1 Se–Se bond of 2.53 Å. At a charge of +3, one Se atom nearby moves 3.4 Å, into the empty site, and then has 1 S at 2.38 Å and 3 Se at 2.39 to 2.82 Å.", "With self-interaction taken out, the study in r²SCAN traps a hole 1.26 eV from the valence-band top, at a charge of −2. Methods can differ by half an eV or more on such a carrier, even on one structure.", "At a charge of −1 or above, the vacancy's holes can bond the anions around it in many ways. So further starting structures brought those anions together, or moved one towards the empty site. The most promising new structures, if any, were also relaxed in r²SCAN+rVV10, and count where it finds them clearly lower. A still lower one isn't ruled out. Much of the conduction-band bottom lies on La, whose 4f levels r²SCAN+rVV10 misplaces, so the defect's levels are less sure than usual. That near the valence-band top, and at so high a charge, (+3/+1) may not lie in the gap at all, given the error of the correction for the cell's size.", "At a charge of +3 it has in effect become Se on La's site beside a vacancy of Se. No barrier to that change was calculated, so a plain vacancy may persist, with other levels. Only the nearest neighbours are listed, so longer bonds may be left out."]}, "run_times": {"this_property": ["Our DFT code, r²SCAN single point, 2 runs (12 atoms): 12 s (48 k-points) and 18 s (144 k-points) on 4 vCPUs (AMD EPYC).", "Our DFT code, r²SCAN single point with band energies (12 atoms, 48 k-points, bands at 52 k-points): 10 s on 16 vCPUs (AMD EPYC).", "Our DFT code, r²SCAN single point with band energies, 2 runs (12 atoms, 48 k-points): 13 s (bands at 16 k-points) and 14 s (bands at 8 k-points) on 4 vCPUs (AMD EPYC).", "Our DFT code, HSE06 single point with band energies (12 atoms, 48 k-points, bands at 2 k-points): 4.6 min on 16 vCPUs (Intel Xeon).", "Our DFT code, r²SCAN single point with band energies (12 atoms, 81 k-points, bands at 4 k-points): 21 s on 4 vCPUs (Intel Xeon).", "Our DFT code, r²SCAN DFPT Γ-point phonons, permittivity and Born charges with their ground state (12 atoms, 48 k-points, further k-points of its own for the field's response): 55 s on 16 vCPUs (AMD EPYC).", "pydefect, finite-size charge corrections, 56 runs: 2 to 5 s each on 4 vCPUs, summing to 2.4 min.", "Its runs, timed or not, include those on the perfect crystal, and the semilocal search for the defect's structures."]}}